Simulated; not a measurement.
{"formula": "MgRhOsO6", "space_group": "P4_2nm", "property": "Bader charges", "method": {"name": "r²SCAN, with Bader's analysis of the density", "program": "our DFT code", "known_error": "In our tests on over 100 crystals, our DFT code's and VASP's mean charges of an element differed by 0.01 e in the median, and by about 0.3 e at most, in perchlorates, where our DFT code's match a calculation with all the electrons."}, "notes": ["A Bader charge is not an oxidation state: in a salt it's usually smaller, and in an alloy it also counts how the atoms share the space.", "Our own script averages the atoms' charges, and gives any maximum of the density on a bond between two like atoms of a non-metal or metalloid to those atoms.", "The values leave out spin–orbit coupling.", "The remaining notes are on the crystal's structure and ground state.", "The ground state's band edges weren't searched for again with spin–orbit coupling, so its gap with that may be too wide. The ground state's two gaps alone don't show whether spin–orbit coupling has inverted the bands.", "The magnetic orders were compared without spin–orbit coupling, which is strong on Os, and can change which is lowest.", "r²SCAN can choose the wrong magnetic order, or give one to a crystal that really has none."], "caution": "The crystal's structure or ground state is in some doubt; see the notes after the results.", "values": {"mean_charges_e": {"Mg": 1.77, "Rh": 1.63, "Os": 2.66, "O": -1.01}, "mean_basin_volumes_Å3": {"Mg": 4.5, "Rh": 11.1, "Os": 9.8, "O": 11.6}}, "structure": {"cell": {"a": 4.573, "c": 9.106}, "sites": [["Mg", "2a", 0, 0, 0], ["Rh", "2a", 0, 0, 0.3293], ["Os", "2a", 0, 0, 0.6683], ["O", "4c", 0.1855, 0.1855, 0.5051], ["O", "4c", 0.1959, 0.1959, 0.8226], ["O", "4c", 0.2085, 0.2085, 0.1676]], "relaxed_in": "r²SCAN", "starting_structure": "a calculated one from the Alexandria database"}, "ground_state": {"method": "r²SCAN", "program": "our DFT code", "energy_above_hull_meV_per_atom": 6, "magnetic_order": "antiferromagnetic"}, "notes_on_the_results": {"notes": ["The remaining notes are on the crystal's structure and ground state.", "Without a U, the gap in r²SCAN of a compound with moments on an open d shell can be several times too narrow."]}, "run_times": {"this_property": ["Our DFT code, r²SCAN single point with Bader charges (36 atoms, 256 k-points, spin-polarised): 1.7 min on 16 vCPUs (AMD EPYC)."]}}